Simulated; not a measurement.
{"stack_from_the_bottom_up": "MoSi2(110) | about 12 N atoms per nm² | MoSi2(110)", "subject": "The electrical resistance and the adhesion of a join that holds foreign atoms, such as an etch, a precursor or the air leaves, as at the floor of a via in a chip's wiring.", "series": ["Conductors on both sides of about 12 N atoms per nm² (what changes is the conductor)", "N between two crystals of MoSi2(110) (what changes is its amount)", "About 12 foreign atoms per nm² between two crystals of MoSi2(110) (what changes is their element)"], "method": {"structure": "Plane-wave PAW r²SCAN in our DFT code, at 0 K, with a smooth cutoff centred on 510 eV and no spin–orbit coupling. The slab has 137 atoms and 71 Å², with vacuum beyond it and a dipole correction. Its crystals share one plane lattice, at which each bulk was relaxed along the normal. Each lead's outer planes keep that bulk's spacing, and the upper ones move as one block. The rest was relaxed with 12 k-points in the plane and 0.2 eV of Gaussian smearing, without spin.", "search": "The learned potentials PET-MAD-XS and PET-MAD proposed forms, in 2,565 relaxations and short anneals. Those varied each crystal's translation and twin, the foreign atoms' places, those of a compound's unlike atoms, and the number of each lead's atoms at its face (by whole formula units), which come from or go to its bulk. The first, independent searches ended 0.00, 0.14, 0.17 and 0.26 J/m² over PET-MAD's lowest, and others went on from their forms, so a lower one may well exist. r²SCAN relaxed 13 forms, and the lowest that kept both leads' crystals whole is given, whose start PET-MAD had put 0.06 J/m² over its own. The faces, their orientation and the repeat were chosen, and the foreign atoms were kept at the join and from forming a gas's molecules, so their loss wasn't tried.", "resistance": "Landauer transmission at zero bias between two semi-infinite perfect crystals, from plane-wave PAW DFT in our DFT code, in r²SCAN, PBEsol and LAK (the meta-GGA of Lebeda, Aschebrock and Kümmel), all on one structure. The junction's potential comes from a slab of 257 atoms, with about 15 Å or more of each crystal, k-points that span 38 Å or more, a Gaussian smearing of 0.1 eV and no search for lower electronic states. Each crystal's potential comes from a bulk run of its own. The plane waves fade out smoothly around 510 eV in r²SCAN, 480 eV in PBEsol and 570 eV in LAK. The conductance per area, G, is averaged over the electrons' energies at 300 K, with the atoms at rest, and is summed over 771 inequivalent k-points in r²SCAN, which the program refined. With G₁ and G₂ the perfect crystals' ballistic conductances, the specific resistance is 1/G − (1/G₁ + 1/G₂)/2, a formula that takes the arriving electrons' directions to be randomised. 1 fΩ m² is 10⁻¹⁵ Ω m².", "adhesion": "The work of separation is the least that was found for a cut at the join, with the foreign atoms free to take any place on either face, so a fast crack may need more. The leads' atoms only relax after each such move, though that can rebuild a face. None comes from or goes to the bulk on parting, so the faces keep any vacancies of the join. The potentials relaxed 817 partings, and r²SCAN their best 6. Those came from two independent searches, whose works agreed within 0.01 J/m². They tried other places for the foreign atoms only in cuts that ran among them or within about a plane of the nearest, though then from any depth, and only relaxed the other cuts. Each half keeps the stack's plane lattice, and was shaken and relaxed by r²SCAN, with no other search for reconstructions. The energies are single points with 28 k-points and 0.15 eV of smearing, extrapolated to none, each with a search for lower electronic states, which tries other magnetic orders in r²SCAN only. PBEsol and RPBE use r²SCAN's structures, scaled evenly to their own mean volume of the two leads."}, "checks_and_errors": {"resistance": "This method missed its lab check. On sharp joins of 27 pairs of elemental metals, the main method differed from the resistances measured in cold, mostly sputtered multilayers by a factor of 1.8 on average, with 16 too high, and several off by over threefold. A magnet counted by a quarter of the sum of its two spins' resistances. Without the 4 pairs that mix most in those samples the mean factor was 1.6. Where two pairs' measurements differ by over 75%, it ordered them rightly 83% of the time. Through a layer of h-BN it was many orders of magnitude under the one measurement, whose transferred sheet may not have been in clean contact. We found no usable measurement for a conducting liner, a residue or a compound's join. As a second code, SIESTA with TBtrans repeated 88 of our smaller junctions in PBEsol, on the same structures and by the same formula. Of those, 53 had a liner or residue, and 81 were drawn at random. It gave no result on 2 more. It hadn't finished 2 more. Our DFT code's whole resistance differed from SIESTA's by a median 1.9%, and by at most 17%.", "adhesion": "Works of adhesion missed our lab check, on 12 similar pairs, nearly all with Cu. Clean cells at 0 K differed from the measurements, most of which were made hot, by 99% of their size on average (10 too high).", "our_tests_of_these_stacks": "In 12 stacks, longer leads with refined k-points moved the resistance by under 4%, but by 9% through graphene. In eight, denser k-points moved the work by under 1%. The structure is far less sure. Nearly tied forms have differed twofold in resistance. In ten such joins a repeat of 1.6 to 2 times the area, with nearly the same amount, changed the resistance by a median 11% and by up to 33%. It changed the work by a median 11% and by up to 43%, except that the weakest join's doubled. Those changes include any misses of the searches. In 12 drawn at random, a search of twice the effort from another seed ended over 0.01 J/m² lower twice and higher twice, by up to 0.09 J/m² (about 4% of a typical work). ", "limits": "A join with foreign atoms is in the lowest form that was found with the conductors' faces free to rearrange, and not as a process would leave it. Leads of one conductor are aligned or twinned, so their clean join has no ordinary grain boundary and little or no resistance, whereas two conductors' has its own. The repeat is too small for wide islands. Semilocal functionals can make an oxide or a halide conduct too well."}, "layers_in_r²SCAN": {"lower MoSi2": {"crystal": "C11b", "surface_cells": 4, "principal_strains_in_the_plane_percent": [0.0, 0.0], "strain_along_the_normal_percent": 0.0}, "N": {"atoms": {"N": 8}, "atoms_per_nm2": 11.3, "range_of_their_heights_A": 1.59}, "upper MoSi2": {"crystal": "C11b", "surface_cells": 4, "principal_strains_in_the_plane_percent": [0.0, 0.0], "strain_along_the_normal_percent": 0.0, "least_angle_between_its_closest_rows_and_those_of_the_crystal_below_deg": 0}, "the_conductor's_atoms_at_the_join_beyond_two_perfect_faces": 9}, "resistance": {"by_method": {"r²SCAN": {"specific_resistance_fOhm_m2": 38.7, "conductance_per_fOhm_m2": 0.02104, "perfect_crystal's_ballistic_conductance_per_fOhm_m2": 0.113, "percent_of_channels_reflected": 81.4, "program's_estimate_of_the_k_sum's_error_in_the_conductance_percent": 1.0}, "PBEsol": {"specific_resistance_fOhm_m2": 34.5, "conductance_per_fOhm_m2": 0.02337, "perfect_crystal's_ballistic_conductance_per_fOhm_m2": 0.121, "percent_of_channels_reflected": 80.7, "program's_estimate_of_the_k_sum's_error_in_the_conductance_percent": 1.0}, "LAK": {"specific_resistance_fOhm_m2": 42.2, "conductance_per_fOhm_m2": 0.01931, "perfect_crystal's_ballistic_conductance_per_fOhm_m2": 0.104, "percent_of_channels_reflected": 81.5, "program's_estimate_of_the_k_sum's_error_in_the_conductance_percent": 0.9}}, "range_across_methods_as_percent_of_their_mean": 19.9, "what_it_adds_to_a_via_of_10_by_10_nm_in_r²SCAN_ohm": 387}, "adhesion": {"the weakest cut": {"work_of_separation_J_m2": {"r²SCAN": 1.98, "PBEsol": 2.26, "RPBE": 1.5}, "N_atoms_on_each_half": {"lower": 7, "upper": 1}, "outer_layers_of_each_relaxed_half_ending_at_its_face": {"lower": "8 Si + 4 Mo / 7 N + 6 Si + 3 Mo (over 1.0 Å)", "upper": "8 Si + 4 Mo / 8 Si + 4 Mo / 1 N"}, "work_functions_of_the_parted_faces_in_r²SCAN_eV": {"lower half": 4.67, "upper half": 4.4}}}, "other_low_forms": [{"r²SCAN_energy_over_the_given_form_J_m2": 0.014, "r²SCAN_specific_resistance_fOhm_m2": 37.8, "doubts": ["Some of these results are doubtful; see the notes after them."], "notes_on_the_results": {"doubts": ["In r²SCAN: a crystal has few channels. "]}}, {"r²SCAN_energy_over_the_given_form_J_m2": 0.102, "the_conductor's_atoms_at_the_join_beyond_two_perfect_faces": -3, "r²SCAN_specific_resistance_fOhm_m2": 52.9, "spin": "Unlike the given form's, its transmission has moments of up to 0.8 μB.", "doubts": ["Some of these results are doubtful; see the notes after them."], "notes_on_the_results": {"doubts": ["In r²SCAN: a crystal has few channels. "]}}], "with_copper_for_comparison": {"Cu(111) | about 12 N atoms per nm² | Cu(111)": {"specific_resistance_fOhm_m2": {"r²SCAN": 3.41, "PBEsol": 3.18, "LAK": 3.6}, "work_of_separation_J_m2": {"r²SCAN": 1.8, "PBEsol": 1.77, "RPBE": 1.11}, "notes": ["On parting, 14 Cu of the leads moved by over 1 Å (up to 3.0), and the work includes whatever that rebuilding gains."]}}, "bonds_and_charges_in_r²SCAN": {"N": {"its_atoms": {"N": {"atoms": 8, "mean_bader_charge_e": -2.11}}, "their_neighbours": {"N-N": {"shortest_A": 2.52}, "N-Si": {"shortest_A": 1.69, "within_2.18_A": {"for_each_atom": 2.2, "mean_A": 1.76}}, "N-Mo": {"shortest_A": 2.02, "within_2.59_A": {"for_each_atom": 1.6, "mean_A": 2.18}}}, "the_leads'_atoms_within_its_range_of_heights": {"Si": {"atoms": 5, "mean_bader_charge_e": 1.84}, "Mo": {"atoms": 3, "mean_bader_charge_e": 0.72}}, "the_leads'_atoms_that_it_touches_beyond_that_range": {"Si": {"atoms": 5, "mean_bader_charge_e": 0.82}, "Mo": {"atoms": 5, "mean_bader_charge_e": 0.4}}}, "the leads' deeper relaxed planes": {"lower MoSi2": {"Si": {"atoms": 16, "mean_bader_charge_e": -0.08}, "Mo": {"atoms": 8, "mean_bader_charge_e": 0.16}}, "upper MoSi2": {"Mo": {"atoms": 8, "mean_bader_charge_e": 0.16}, "Si": {"atoms": 16, "mean_bader_charge_e": -0.08}}}, "net_bader_charge_e_per_nm2": {"N": -23.9}}, "notes": ["From the bottom up, the repeat's layers of atoms around the N are 8 Si + 4 Mo / 8 Si + 4 Mo / 8 N + 6 Si + 3 Mo (over 1.7 Å) / 8 Si + 4 Mo / 8 Si + 4 Mo, with 2.3, 2.6, 2.4 and 2.3 Å between their mean heights. The plane there that the fewest bonds between the leads' atoms cross has 21% as many as in the lower crystal, counting a bond as fading from 2.68 to 3.0 Å.", "On parting, 3 Si + 1 Mo of the leads moved by over 1 Å (up to 1.6), and the work includes whatever that rebuilding gains.", "In r²SCAN, PBEsol and LAK: a crystal has few channels. "], "structure": {"about": "The relaxed slab. Its first 24 atoms and its next 24 are perfect crystal, which the lower and the upper lead continue.", "cell_A": [[9.0348, 0.0, 0.0], [4.4961, 7.8366, 0.0], [0.0, 0.0, 38.0]], "atoms_A": [["Si", 2.268, 1.314, 8.764], ["Si", 9.034, 5.232, 8.764], ["Si", 6.786, 1.314, 8.764], ["Si", 4.517, 5.232, 8.764], ["Si", 9.014, 2.604, 8.764], ["Si", 6.745, 6.523, 8.764], ["Si", 4.497, 2.604, 8.764], ["Si", 11.262, 6.523, 8.764], ["Mo", 0.0, 0.0, 8.764], ["Mo", 6.765, 3.918, 8.764], ["Mo", 4.517, 0.0, 8.764], ["Mo", 2.248, 3.918, 8.764], ["Si", 10.169, 3.273, 6.5], ["Si", 7.899, 7.191, 6.5], ["Si", 5.651, 3.273, 6.5], ["Si", 12.417, 7.191, 6.5], ["Si", 7.88, 4.564, 6.5], ["Si", 1.114, 0.645, 6.5], ["Si", 3.362, 4.564, 6.5], ["Si", 5.632, 0.645, 6.5], ["Mo", 7.9, 1.959, 6.5], ["Mo", 5.631, 5.877, 6.5], ["Mo", 3.383, 1.959, 6.5], ["Mo", 10.148, 5.877, 6.5], ["Mo", 2.315, 1.423, 27.383], ["Mo", 9.08, 5.341, 27.383], ["Mo", 6.832, 1.423, 27.383], ["Mo", 4.563, 5.341, 27.383], ["Si", 11.329, 4.027, 27.383], ["Si", 4.564, 0.109, 27.383], ["Si", 6.812, 4.027, 27.383], ["Si", 9.081, 0.109, 27.383], ["Si", 4.583, 2.737, 27.383], ["Si", 11.349, 6.655, 27.383], ["Si", 9.101, 2.737, 27.383], ["Si", 6.831, 6.655, 27.383], ["Mo", 7.946, 7.3, 29.647], ["Mo", 10.215, 3.382, 29.647], ["Mo", 12.463, 7.3, 29.647], ["Mo", 5.698, 3.382, 29.647], ["Si", 3.429, 2.068, 29.647], ["Si", 10.195, 5.986, 29.647], ["Si", 7.946, 2.068, 29.647], ["Si", 5.677, 5.986, 29.647], ["Si", 5.718, 0.777, 29.647], ["Si", 3.449, 4.696, 29.647], ["Si", 1.201, 0.777, 29.647], ["Si", 7.966, 4.696, 29.647], ["Si", 10.229, 3.304, 15.433], ["Si", 7.952, 7.144, 15.76], ["Si", 5.561, 3.267, 15.503], ["Si", 12.387, 7.121, 15.411], ["Si", 7.906, 4.517, 15.52], ["Si", 1.178, 0.714, 15.481], ["Si", 3.364, 4.548, 15.801], ["Si", 5.641, 0.73, 15.682], ["Mo", 7.987, 1.961, 15.475], ["Mo", 5.635, 5.833, 15.61], ["Mo", 3.354, 1.984, 15.441], ["Mo", 10.147, 5.882, 15.572], ["Si", 9.028, 5.24, 13.293], ["Si", 2.265, 1.303, 13.263], ["Si", 4.508, 5.222, 13.355], ["Si", 6.766, 1.306, 13.303], ["Si", 6.752, 6.518, 13.37], ["Si", 9.029, 2.608, 13.272], ["Si", 11.25, 6.52, 13.264], ["Si", 4.494, 2.602, 13.279], ["Mo", 6.765, 3.914, 13.29], ["Mo", 4.499, 7.827, 13.286], ["Mo", 11.281, 3.937, 13.246], ["Mo", 9.004, 7.823, 13.293], ["Si", 7.896, 7.188, 11.056], ["Si", 10.168, 3.276, 11.031], ["Si", 12.415, 7.187, 11.03], ["Si", 5.648, 3.272, 11.028], ["Si", 1.12, 0.642, 11.015], ["Si", 7.878, 4.568, 11.032], ["Si", 5.627, 0.644, 11.036], ["Si", 3.374, 4.57, 11.025], ["Mo", 5.632, 5.877, 11.028], ["Mo", 7.898, 1.955, 11.021], ["Mo", 10.145, 5.879, 11.01], ["Mo", 3.383, 1.96, 11.01], ["Mo", 7.992, 7.289, 20.458], ["Mo", 10.19, 3.381, 20.751], ["Mo", 12.468, 7.284, 20.658], ["Mo", 5.635, 3.355, 20.61], ["Si", 3.383, 2.163, 20.575], ["Si", 10.262, 5.945, 20.631], ["Si", 7.921, 2.079, 20.654], ["Si", 3.382, 4.675, 20.718], ["Si", 5.786, 0.815, 20.755], ["Si", 4.252, 1.872, 17.762], ["Si", 1.133, 0.751, 20.452], ["Si", 7.939, 4.584, 20.347], ["Mo", 9.078, 5.359, 22.866], ["Mo", 2.313, 1.409, 22.842], ["Mo", 4.575, 5.338, 22.853], ["Mo", 6.836, 1.43, 22.921], ["Si", 4.539, 0.099, 22.822], ["Si", 11.324, 4.015, 22.898], ["Si", 0.069, 0.109, 22.838], ["Si", 6.821, 4.047, 22.845], ["Si", 11.353, 6.665, 22.867], ["Si", 4.592, 2.718, 22.845], ["Si", 6.85, 6.662, 22.77], ["Si", 9.066, 2.729, 22.879], ["Mo", 10.217, 3.38, 25.135], ["Mo", 7.942, 7.303, 25.129], ["Mo", 5.698, 3.387, 25.129], ["Mo", 12.469, 7.297, 25.132], ["Si", 10.189, 5.986, 25.102], ["Si", 3.427, 2.064, 25.103], ["Si", 5.689, 5.993, 25.111], ["Si", 7.954, 2.071, 25.14], ["Si", 3.453, 4.696, 25.116], ["Si", 5.707, 0.771, 25.125], ["Si", 7.963, 4.701, 25.111], ["Si", 1.201, 0.773, 25.109], ["Si", 6.806, 5.744, 17.995], ["N", 9.677, 6.409, 19.019], ["N", 3.486, 1.126, 19.126], ["N", 10.623, 3.796, 18.561], ["N", 5.778, 1.036, 17.537], ["Mo", 6.708, 3.197, 17.69], ["Si", 9.621, 5.006, 17.894], ["N", 12.279, 7.078, 18.425], ["N", 4.868, 3.345, 18.502], ["Mo", 2.099, 0.183, 17.796], ["Si", 9.99, 2.237, 18.434], ["Si", 10.654, 7.215, 17.836], ["Si", 8.775, 0.286, 17.46], ["Si", 5.765, 5.969, 20.518], ["Mo", 4.523, 5.341, 18.5], ["N", 8.012, 4.602, 18.462], ["N", 8.385, 2.008, 17.693]]}, "run_times": ["r²SCAN relaxation of a bulk crystal, in our DFT code (3 atoms): 16 s on 16 vCPUs (AMD EPYC).", "r²SCAN relaxation of the bulk crystals on their common plane lattice, in our DFT code (3 atoms): 40 s on 16 vCPUs (AMD EPYC).", "search for the stack's forms with the learned potentials PET-MAD-XS and PET-MAD, 7 runs (125 to 137 atoms): 1,576 to 5,875 s each on 16 vCPUs (AMD EPYC, Intel Xeon).", "r²SCAN relaxation of the stack, in our DFT code, 13 runs (125 to 137 atoms): 399 to 2,100 s each on 16 vCPUs (AMD EPYC, Intel Xeon).", "r²SCAN single point of a strained bulk crystal, in our DFT code (3 atoms): 48 s on 16 vCPUs (AMD EPYC).", "r²SCAN single point, in our DFT code, 4 runs (125 to 137 atoms): 37 to 56 s each on one H100.", "r²SCAN relaxation of the stack, in our DFT code (125 atoms): 25 s on one H100.", "search for the weakest cut with the learned potentials PET-MAD-XS and PET-MAD, 2 runs (137 atoms): 342 to 387 s each on 16 vCPUs (AMD EPYC).", "r²SCAN relaxation of one of the parted halves, in our DFT code, 12 runs (60 to 77 atoms): 54 to 744 s each on 16 vCPUs (AMD EPYC, Intel Xeon).", "r²SCAN single point, in our DFT code, 2 runs (61 to 76 atoms): 767 to 1,141 s each on 16 vCPUs (AMD EPYC).", "PBEsol relaxation of a bulk crystal, in our DFT code (3 atoms): 18 s on 16 vCPUs (AMD EPYC).", "PBEsol single point, in our DFT code, 2 runs (61 to 76 atoms): 406 to 945 s each on 16 vCPUs (AMD EPYC, Intel Xeon).", "RPBE relaxation of a bulk crystal, in our DFT code (3 atoms): 26 s on 16 vCPUs (AMD EPYC).", "RPBE single point, in our DFT code, 2 runs (61 to 76 atoms): 481 to 640 s each on 16 vCPUs (Intel Xeon).", "PBEsol single point, in our DFT code (137 atoms): 28 s on one H100.", "RPBE single point, in our DFT code (137 atoms): 33 s on one H100.", "r²SCAN transmission in our DFT code, 6 runs (245 to 257 atoms): 94 to 1,137 s each on one H100.", "PBEsol transmission in our DFT code, 2 runs (257 atoms): 85 to 337 s each on one H100.", "LAK transmission in our DFT code, 2 runs (257 atoms): 111 to 536 s each on one H100."]}